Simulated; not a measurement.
{"subject": "A step of wet etching: the B–N bond of B(OH)₂–NHBH₂, attacked in water by H₃PO₄, with 3 further water molecules", "context": "The cluster is a free molecule that stands for one site of boron nitride, with no lattice to hold it. The etchant is met in hot phosphoric acid. Clusters and etchants are crossed systematically, so this needn't be a workable etch, and one step's rate isn't a film's etch rate.", "cluster_smiles": "B[NH:2][B:1](O)O", "etchant_smiles": "[OH:3]P(O)(O)=O", "numbered_atoms": "1 is the centre, 2 leaves it, and 3 or an atom like it attacks. Protons on N, O, S and halogens are free to move, so the names are of the starting forms.", "total_charge": 0, "method": {"search": "A learned potential (OrbMol-v2), with a correction for the solvent that we fitted to DFT, searched at random for the complexes, intermediates and saddles, with protons passing directly or by way of the other molecules. It kept only paths on which the named etchant breaks the named bond, though a water may bind the centre too, and which leave the cluster's other bonds whole. So an attack by another of the molecules, on another bond or on a capping group may be faster. Most of that search ran on a quicker network that we taught to copy the potential, which then refined the lowest. All structures are closed shells, so no path by way of radicals, or of the solid's own electrons and holes, was searched.", "structures_and_vibrations": "B3LYP-D4 in PySCF, in a C-PCM continuum of water with SMD's radii (but at least 2 Å for metals), then converged the lowest candidates, followed each saddle downhill to both its ends by relaxations in short steps, and gave the vibrations, by differences of its forces. Its basis is def2-SVP on H to F, and def2-TZVP on heavier atoms without the main groups' f functions, with diffuse functions on N, chalcogens and halogens. Every structure, vibration and energy here is from DFT or beyond. ", "energies": "Final energies are single points by PySCF, in the def2-TZVPD basis with density fitting, in SMD's continuum of water at 25 °C, with SMD18's radii for Br and I and at least 2 Å for each metal. Elements past Kr have def2's scalar-relativistic core potentials, and there is no other relativity, no spin–orbit coupling and no counterpoise correction. The second continuum is C-PCM, with 1.2 times the van der Waals radii (1.32 Å for H, and at least 2.4 Å for metals) and no surface tensions. The values in a vacuum are on the same structures. There most ions with two or more negative charges don't bind their last electrons, which only the basis holds in. CCSD(T) is a composite estimate of its basis limit in a vacuum, with ωB97M-V's solvation energy added: Hartree–Fock in quadruple zeta, MP2's correlation extrapolated from triple and quadruple zeta (both by PySCF), and Psi4's DLPNO-CCSD(T) less its local MP2 in triple zeta, with its normal cut-offs, but for a tight one on pairs and looser ones on triples. The bases are jun-cc-pV(n+d)Z for H, B to F and Al to Cl, cc-pwCVnZ for the d block, and aug-cc-pwCVnZ less its highest diffuse shell for the heavier p block, with core potentials from Cu on. The d block's outer cores and the heavier p block's d shells are correlated, and other cores are frozen. On 14 small reactions of ours, the local approximation was 0.014 eV (0.6% of their mean size) from canonical CCSD(T) on average, and at most 0.04 eV (3%), and bound every complex a little too weakly.", "charges_and_bond_orders": "Charges, Wiberg's bond orders (both in intrinsic atomic orbitals) and frontier levels are ωB97M-V's in SMD. Atoms are numbered by their lines in that point's own structure, and angles are in degrees.", "free_energies": "A free energy adds to each method's energy the zero-point and thermal terms of a rigid rotor and harmonic oscillator, with Grimme's free-rotor entropy for soft modes, at 1 mol/L. Each state is the lowest arrangement that was found for it, with no symmetry number or entropy of conformers, so values are for one bond. Changes of conformer and of hydrogen bonds, the moves of protons away from an intermediate's centre or within the reactants' and products' complexes, and a metal's uptake of water are all taken to be fast.", "barriers_and_rates": "The barrier is the largest rise in free energy along the path, from the separate reactants, their complex, or any intermediate that is reached before that rise's top. B3LYP-D4, with estimated thermal terms, judges which minima off the path are so reached. But where such a minimum seemed deep enough to raise the barrier, and its way in lay within about 30 kJ/mol of that top, ωB97M-V at 25 °C settles it for all methods. Every method's barrier is along the path that is lowest by ωB97M-V, which needn't be its own lowest. Rates are Eyring's, with no tunnelling or recrossing. The continuum is that of pure water at 25 °C at every temperature, which is a rough stand-in for a hot or concentrated bath, and its own entropy is counted in the energy. Bringing molecules together costs a gas's entropy here, so a barrier from the separate reactants probably grows too fast with temperature, by roughly 15 kJ/mol in 100 K, and these rates give no reliable activation energy."}, "known_errors": "These calculations missed their check against measurements, in every method. On 31 measured rates of molecules in water, ωB97M-V's barriers are 13 kJ/mol (17%) off on average, which is over a hundredfold in rate. It orders 49 of 53 clearly different pairs of molecules' rates rightly, but its differences are about as far off as the measured ones are large. Against 19 etch rates of Si, Ge and their compounds, each taken as one site's barrier, it's 27 kJ/mol (30%) off, and orders only 16 of 21 clear pairs rightly, so it doesn't predict selectivities. Its 22 activation energies are 30 kJ/mol (51%) too low on average. No molecule tested an oxidation, fluoride's attack on Si, or any bond of Si or Ge but Si–O, and nothing tested HfO₂, ZrO₂, a low-k film or any III–V compound but AlN. In our own tests, three new searches in place of the one, with an earlier and less thorough way of following them up, moved 102 barriers by 4 kJ/mol (6%) on average, 13 of them by over 10, and by at most 26. Converging and vibrating the structures again in a triple-zeta basis on every atom moved 21 smaller cases' barriers by 1.2 kJ/mol (1.4%) on average, and by at most 4. The forces leave out the grid's response. Adding it, on a finer grid, moved 34 structures' free energies by 0.3 kJ/mol on average (0.4% of a typical barrier), and by at most 3.", "separate_reactants": {"about": "The zero of every level is the cluster alone at 1 mol/L, and the etchant together with its waters at 1 mol/L, each in the continuum.", "cluster": {"centre": "B3", "centre's_charge": 0.95, "centre's_neighbours": [{"atoms": "B3–N2", "group": "NH(B), which leaves", "length_ang": 1.45, "bond_order": 0.92, "charge": -0.84, "hydrogen_bonds_accepted": 0}, {"atoms": "B3–O4", "group": "OH", "length_ang": 1.37, "bond_order": 1.01, "charge": -0.74, "hydrogen_bonds_accepted": 0, "angle_from_the_leaving_atom": 123}, {"atoms": "B3–O5", "group": "OH", "length_ang": 1.371, "bond_order": 1.02, "charge": -0.73, "hydrogen_bonds_accepted": 0, "angle_from_the_leaving_atom": 118}], "highest_filled_eV": -11.04, "lowest_empty_eV": 0.712}, "etchant_with_its_waters": {"molecules": "H₃PO₄ + 3 H₂O", "highest_filled_eV": -11.023, "imaginary_modes_counted_as_real_per_cm": ["14i"]}}, "mechanism": "associative: the centre takes a new group, and the bond breaks afterwards", "lowest_path_found": [{"point": "the reactants' complex", "molecules": "B₂H₅NO₂ + H₃PO₄ + 3 H₂O", "free_energy_at_25_C_kJ_per_mol": {"ωB97M-V": 24.1, "PBE0-D3(BJ)": 18.1, "r²SCAN-D4": 17.0, "LC-ωPBE-D3(BJ)": 25.8, "ωB97M-V in C-PCM": 23.6}, "energy_without_thermal_terms_by_ωB97M-V_kJ_per_mol": -34.4, "centre": "B3", "centre's_charge": 0.93, "centre's_neighbours": [{"atoms": "B3–N2", "group": "NH(B), which leaves", "length_ang": 1.445, "bond_order": 0.95, "charge": -0.83, "hydrogen_bonds_accepted": 0}, {"atoms": "B3–O4", "group": "OH", "length_ang": 1.367, "bond_order": 1.03, "charge": -0.72, "hydrogen_bonds_accepted": 1, "angle_from_the_leaving_atom": 119}, {"atoms": "B3–O5", "group": "OH", "length_ang": 1.38, "bond_order": 0.97, "charge": -0.69, "hydrogen_bonds_accepted": 1, "angle_from_the_leaving_atom": 122}]}, {"point": "saddle 1", "what": "Between the two ends of its descents, B3–O8 forms.", "unstable_mode_per_cm": "186i", "that_mode_mostly_changes": ["B3–O8"], "free_energy_at_25_C_kJ_per_mol": {"ωB97M-V": 55.3, "PBE0-D3(BJ)": 54.9, "r²SCAN-D4": 50.7, "LC-ωPBE-D3(BJ)": 56.7, "ωB97M-V in C-PCM": 55.1}, "energy_without_thermal_terms_by_ωB97M-V_kJ_per_mol": -1.2, "centre": "B3", "centre's_charge": 0.87, "centre's_neighbours": [{"atoms": "B3–N2", "group": "NH(B), which leaves", "length_ang": 1.486, "bond_order": 0.84, "charge": -0.8, "hydrogen_bonds_accepted": 0}, {"atoms": "B3–O4", "group": "OH", "length_ang": 1.406, "bond_order": 0.93, "charge": -0.77, "hydrogen_bonds_accepted": 0, "angle_from_the_leaving_atom": 115}, {"atoms": "B3–O5", "group": "OH", "length_ang": 1.418, "bond_order": 0.88, "charge": -0.73, "hydrogen_bonds_accepted": 1, "angle_from_the_leaving_atom": 118}, {"atoms": "B3–O8", "group": "O(P)", "length_ang": 1.866, "bond_order": 0.37, "charge": -0.94, "hydrogen_bonds_accepted": 0, "angle_from_the_leaving_atom": 102}]}, {"point": "intermediate 1", "what": "an adduct", "molecules": "B₂H₇PNO₆⁻ + H₃O⁺ + 2 H₂O", "free_energy_at_25_C_kJ_per_mol": {"ωB97M-V": 51.0, "PBE0-D3(BJ)": 42.8, "r²SCAN-D4": 39.4, "LC-ωPBE-D3(BJ)": 44.5, "ωB97M-V in C-PCM": 53.4}, "energy_without_thermal_terms_by_ωB97M-V_kJ_per_mol": -8.8, "centre": "B3", "centre's_charge": 0.85, "centre's_neighbours": [{"atoms": "B3–N2", "group": "NH(B), which leaves", "length_ang": 1.528, "bond_order": 0.77, "charge": -0.82, "hydrogen_bonds_accepted": 1}, {"atoms": "B3–O4", "group": "OH", "length_ang": 1.482, "bond_order": 0.75, "charge": -0.69, "hydrogen_bonds_accepted": 1, "angle_from_the_leaving_atom": 113}, {"atoms": "B3–O5", "group": "OH", "length_ang": 1.454, "bond_order": 0.83, "charge": -0.75, "hydrogen_bonds_accepted": 1, "angle_from_the_leaving_atom": 108}, {"atoms": "B3–O8", "group": "O(P)", "length_ang": 1.525, "bond_order": 0.68, "charge": -0.86, "hydrogen_bonds_accepted": 0, "angle_from_the_leaving_atom": 113}]}, {"point": "saddle 2", "what": "Between the two ends of its descents, H22 moves from O11 to O4.", "unstable_mode_per_cm": "368i", "that_mode_mostly_changes": ["O4–H22", "O11–H22"], "free_energy_at_25_C_kJ_per_mol": {"ωB97M-V": 52.4, "PBE0-D3(BJ)": 44.4, "r²SCAN-D4": 40.6, "LC-ωPBE-D3(BJ)": 45.7, "ωB97M-V in C-PCM": 53.8}, "energy_without_thermal_terms_by_ωB97M-V_kJ_per_mol": -5.1, "centre": "B3", "centre's_charge": 0.85, "centre's_neighbours": [{"atoms": "B3–N2", "group": "NH(B), which leaves", "length_ang": 1.525, "bond_order": 0.78, "charge": -0.83, "hydrogen_bonds_accepted": 1}, {"atoms": "B3–O4", "group": "OH", "length_ang": 1.494, "bond_order": 0.72, "charge": -0.66, "hydrogen_bonds_accepted": 1, "angle_from_the_leaving_atom": 109}, {"atoms": "B3–O5", "group": "OH", "length_ang": 1.453, "bond_order": 0.83, "charge": -0.75, "hydrogen_bonds_accepted": 1, "angle_from_the_leaving_atom": 113}, {"atoms": "B3–O8", "group": "O(P)", "length_ang": 1.515, "bond_order": 0.69, "charge": -0.86, "hydrogen_bonds_accepted": 0, "angle_from_the_leaving_atom": 113}], "other_changing_bonds": [{"atoms": "O4–H22", "length_ang": 1.263, "bond_order": 0.36}, {"atoms": "O11–H22", "length_ang": 1.159, "bond_order": 0.47}]}, {"point": "intermediate 2", "what": "an adduct", "molecules": "B₂H₈PNO₆ + 3 H₂O", "free_energy_at_25_C_kJ_per_mol": {"ωB97M-V": 48.0, "PBE0-D3(BJ)": 45.5, "r²SCAN-D4": 44.5, "LC-ωPBE-D3(BJ)": 45.8, "ωB97M-V in C-PCM": 48.1}, "energy_without_thermal_terms_by_ωB97M-V_kJ_per_mol": -18.0, "centre": "B3", "centre's_charge": 0.85, "centre's_neighbours": [{"atoms": "B3–N2", "group": "NH(B), which leaves", "length_ang": 1.502, "bond_order": 0.83, "charge": -0.8, "hydrogen_bonds_accepted": 0}, {"atoms": "B3–O4", "group": "OH₂", "length_ang": 1.546, "bond_order": 0.62, "charge": -0.61, "hydrogen_bonds_accepted": 0, "angle_from_the_leaving_atom": 109}, {"atoms": "B3–O5", "group": "OH", "length_ang": 1.441, "bond_order": 0.85, "charge": -0.74, "hydrogen_bonds_accepted": 1, "angle_from_the_leaving_atom": 116}, {"atoms": "B3–O8", "group": "O(P)", "length_ang": 1.512, "bond_order": 0.71, "charge": -0.86, "hydrogen_bonds_accepted": 0, "angle_from_the_leaving_atom": 109}]}, {"point": "saddle 3", "what": "Between the two ends of its descents, H19 moves from O13 to O6, H22 moves from O4 to O11, H25 moves from O11 to O13 and H27 moves from O10 to N2.", "unstable_mode_per_cm": "598i", "that_mode_mostly_changes": ["O10–H27", "N2–H27"], "free_energy_at_25_C_kJ_per_mol": {"ωB97M-V": 91.1, "PBE0-D3(BJ)": 78.4, "r²SCAN-D4": 74.2, "LC-ωPBE-D3(BJ)": 80.1, "ωB97M-V in C-PCM": 98.9}, "energy_without_thermal_terms_by_ωB97M-V_kJ_per_mol": 34.7, "centre": "B3", "centre's_charge": 0.88, "centre's_neighbours": [{"atoms": "B3–N2", "group": "NH₂(B), which leaves", "length_ang": 1.589, "bond_order": 0.66, "charge": -0.81, "hydrogen_bonds_accepted": 0}, {"atoms": "B3–O4", "group": "OH₂", "length_ang": 1.527, "bond_order": 0.65, "charge": -0.6, "hydrogen_bonds_accepted": 0, "angle_from_the_leaving_atom": 105}, {"atoms": "B3–O5", "group": "OH", "length_ang": 1.425, "bond_order": 0.89, "charge": -0.73, "hydrogen_bonds_accepted": 1, "angle_from_the_leaving_atom": 115}, {"atoms": "B3–O8", "group": "O(P)", "length_ang": 1.46, "bond_order": 0.8, "charge": -0.86, "hydrogen_bonds_accepted": 0, "angle_from_the_leaving_atom": 110}], "other_changing_bonds": [{"atoms": "N2–H27", "length_ang": 1.191, "bond_order": 0.49}, {"atoms": "O4–H22", "length_ang": 1.084, "bond_order": 0.55}, {"atoms": "O10–H27", "length_ang": 1.348, "bond_order": 0.3}, {"atoms": "O11–H22", "length_ang": 1.382, "bond_order": 0.28}]}, {"point": "intermediate 3", "what": "an adduct", "molecules": "B₂H₈PNO₆ + 3 H₂O", "free_energy_at_25_C_kJ_per_mol": {"ωB97M-V": 52.5, "PBE0-D3(BJ)": 54.6, "r²SCAN-D4": 50.0, "LC-ωPBE-D3(BJ)": 50.5, "ωB97M-V in C-PCM": 51.9}, "energy_without_thermal_terms_by_ωB97M-V_kJ_per_mol": -10.3, "centre": "B3", "centre's_charge": 0.87, "centre's_neighbours": [{"atoms": "B3–N2", "group": "NH₂(B), which leaves", "length_ang": 1.703, "bond_order": 0.51, "charge": -0.75, "hydrogen_bonds_accepted": 0}, {"atoms": "B3–O4", "group": "OH", "length_ang": 1.437, "bond_order": 0.85, "charge": -0.73, "hydrogen_bonds_accepted": 1, "angle_from_the_leaving_atom": 109}, {"atoms": "B3–O5", "group": "OH", "length_ang": 1.42, "bond_order": 0.9, "charge": -0.78, "hydrogen_bonds_accepted": 0, "angle_from_the_leaving_atom": 107}, {"atoms": "B3–O8", "group": "O(P)", "length_ang": 1.477, "bond_order": 0.73, "charge": -0.85, "hydrogen_bonds_accepted": 0, "angle_from_the_leaving_atom": 102}]}, {"point": "saddle 4", "what": "Between the two ends of its descents, B3–N2 breaks and H24 moves from O12 to O11.", "unstable_mode_per_cm": "258i", "that_mode_mostly_changes": ["N2–B3"], "free_energy_at_25_C_kJ_per_mol": {"ωB97M-V": 78.1, "PBE0-D3(BJ)": 72.0, "r²SCAN-D4": 64.1, "LC-ωPBE-D3(BJ)": 74.3, "ωB97M-V in C-PCM": 86.5}, "energy_without_thermal_terms_by_ωB97M-V_kJ_per_mol": 18.0, "centre": "B3", "centre's_charge": 0.89, "centre's_neighbours": [{"atoms": "B3–N2", "group": "NH₂(B), which leaves", "length_ang": 1.938, "bond_order": 0.33, "charge": -0.76, "hydrogen_bonds_accepted": 0}, {"atoms": "B3–O4", "group": "OH", "length_ang": 1.397, "bond_order": 0.95, "charge": -0.75, "hydrogen_bonds_accepted": 0, "angle_from_the_leaving_atom": 106}, {"atoms": "B3–O5", "group": "OH", "length_ang": 1.421, "bond_order": 0.86, "charge": -0.72, "hydrogen_bonds_accepted": 1, "angle_from_the_leaving_atom": 104}, {"atoms": "B3–O8", "group": "O(P)", "length_ang": 1.434, "bond_order": 0.83, "charge": -0.85, "hydrogen_bonds_accepted": 0, "angle_from_the_leaving_atom": 99}], "other_changing_bonds": [{"atoms": "O11–H24", "length_ang": 1.371, "bond_order": 0.29}, {"atoms": "O12–H24", "length_ang": 1.091, "bond_order": 0.55}]}, {"point": "the products' complex", "molecules": "BH₄PO₆ + BH₄N + 3 H₂O", "free_energy_at_25_C_kJ_per_mol": {"ωB97M-V": 5.1, "PBE0-D3(BJ)": 5.3, "r²SCAN-D4": 0.5, "LC-ωPBE-D3(BJ)": 8.4, "ωB97M-V in C-PCM": 2.0}, "energy_without_thermal_terms_by_ωB97M-V_kJ_per_mol": -50.8, "centre": "B3", "centre's_charge": 0.96, "centre's_neighbours": [{"atoms": "B3–N2", "group": "NH₂(B), which leaves", "length_ang": 3.382, "bond_order": 0, "charge": -0.77, "hydrogen_bonds_accepted": 0}, {"atoms": "B3–O4", "group": "OH", "length_ang": 1.346, "bond_order": 1.09, "charge": -0.75, "hydrogen_bonds_accepted": 0}, {"atoms": "B3–O5", "group": "OH", "length_ang": 1.369, "bond_order": 1.0, "charge": -0.71, "hydrogen_bonds_accepted": 1}, {"atoms": "B3–O8", "group": "O(P)", "length_ang": 1.403, "bond_order": 0.86, "charge": -0.83, "hydrogen_bonds_accepted": 0}]}], "barrier": {"at_25_C_kJ_per_mol": {"ωB97M-V": 91.1, "PBE0-D3(BJ)": 78.4, "r²SCAN-D4": 74.2, "LC-ωPBE-D3(BJ)": 80.1, "ωB97M-V in C-PCM": 98.9}, "range_over_the_methods_kJ_per_mol": 24.7, "that_range_as_percent_of_ωB97M-V's_barrier": 27, "by_ωB97M-V_it_runs": "from the separate reactants to saddle 3", "its_parts_by_ωB97M-V_kJ_per_mol": {"energy_in_a_vacuum": 19.5, "the_continuum": 15.2, "zero_point_energy": -1.3, "thermal_enthalpy": -4.9, "minus_T_times_entropy": 62.7}, "the_same_rise_by_the_structures'_B3LYP-D4_kJ_per_mol": 82.1}, "rates": [{"celsius": 25, "barrier_by_ωB97M-V_kJ_per_mol": 91.1, "log10_of_the_rate_per_second_with_1_mol_per_L_of_etchant": {"ωB97M-V": -3.2, "PBE0-D3(BJ)": -0.9, "r²SCAN-D4": -0.2, "LC-ωPBE-D3(BJ)": -1.2, "ωB97M-V in C-PCM": -4.5}, "log10_of_the_dilute_rate_constant_from_the_separate_reactants_by_ωB97M-V_L_per_mol_s": -3.2}, {"celsius": 80, "barrier_by_ωB97M-V_kJ_per_mol": 102.6, "log10_of_the_rate_per_second_with_1_mol_per_L_of_etchant": {"ωB97M-V": -2.3, "PBE0-D3(BJ)": -0.4, "r²SCAN-D4": 0.2, "LC-ωPBE-D3(BJ)": -0.7, "ωB97M-V in C-PCM": -3.5}}, {"celsius": 160, "barrier_by_ωB97M-V_kJ_per_mol": 119.3, "log10_of_the_rate_per_second_with_1_mol_per_L_of_etchant": {"ωB97M-V": -1.4, "PBE0-D3(BJ)": 0.1, "r²SCAN-D4": 0.6, "LC-ωPBE-D3(BJ)": -0.1, "ωB97M-V in C-PCM": -2.4}}], "net_reaction": {"about": "That bond's reaction with the neutral reagent, between separate molecules in the continuum with no explicit water, each at 1 mol/L but for water, which is pure. Against eight measured equilibria, ωB97M-V's net reactions are 28 kJ/mol (109%) too favourable for the four in which HF replaces a borate's OH, and 6 (47%) off on average for the rest.", "smiles": "BNB(O)O + O=P(O)(O)O >> BN + O=P(O)(O)OB(O)O", "free_energy_at_25_C_kJ_per_mol": {"ωB97M-V": -28.8, "PBE0-D3(BJ)": -26.2, "r²SCAN-D4": -29.7, "LC-ωPBE-D3(BJ)": -27.9, "CCSD(T)": -27.8, "ωB97M-V in C-PCM": -32.9}, "energy_without_thermal_terms_by_ωB97M-V_kJ_per_mol": -31.6}, "other_saddles_or_held_points": {"about": "These are the structures' own B3LYP-D4 energies, with no thermal terms, above the reactants' complex. None is on the paths above.", "list": [{"between": ["the products' complex", "a side reaction's product"], "is_a_saddle": true, "energy_kJ_per_mol": 35.7, "changing_bonds_ang": ["B–O 2.85", "N–B 1.94"]}, {"between": ["intermediate 3", "an adduct"], "is_a_saddle": true, "energy_kJ_per_mol": 53.5, "changing_bonds_ang": ["O–H 1.25", "O–H 1.17"]}, {"between": ["an adduct", "a side reaction's product"], "is_a_saddle": true, "energy_kJ_per_mol": 55.4, "changing_bonds_ang": ["B–O 2.82", "O–H 1.24", "O–H 1.55", "O–H 1.18", "O–H 1.03"]}, {"between": ["the reactants' complex", "intermediate 2"], "is_a_saddle": true, "energy_kJ_per_mol": 56.1, "changing_bonds_ang": ["B–O 1.70", "O–H 1.61", "O–H 1.16", "O–H 1.27"]}, {"between": ["intermediate 1", "a side reaction's product"], "is_a_saddle": true, "energy_kJ_per_mol": 61.6, "changing_bonds_ang": ["N–H 1.34", "O–H 1.20"]}, {"between": ["intermediate 2", "a side reaction's product"], "is_a_saddle": true, "energy_kJ_per_mol": 67.0, "changing_bonds_ang": ["N–H 1.19", "O–H 1.08", "O–H 1.35", "O–H 1.40"]}]}, "starts_in_the_search": 8850, "series": ["B(OH)₂ bound to a bridge, in which what changes is the group that leaves", "B(OH)₂–NHBH₂ with each etchant"], "structures_ang": {"the separate cluster": ["B -0.604 -0.347 1.533", "N -0.762 0.022 0.189", "B 0.269 0.190 -0.817", "O 1.601 -0.003 -0.561", "O -0.127 0.558 -2.077", "H 0.505 -0.570 1.964", "H -1.569 -0.442 2.252", "H -1.710 0.199 -0.141", "H 1.787 -0.260 0.355", "H 0.612 0.653 -2.698"], "the reactants' complex": ["B -3.611 -3.209 0.891", "N -2.797 -2.166 1.360", "B -2.012 -1.234 0.583", "O -1.267 -0.293 1.237", "O -1.979 -1.276 -0.795", "O 1.806 1.432 -2.500", "P 1.065 0.575 -1.543", "O 2.055 -0.412 -0.828", "O -0.045 -0.251 -2.288", "O 0.270 1.340 -0.418", "O 3.195 3.511 -1.342", "O 1.628 3.095 0.825", "O 1.334 -1.509 1.415", "H -4.213 -3.905 1.673", "H -3.704 -3.403 -0.299", "H -2.741 -2.028 2.369", "H 1.754 -0.840 0.046", "H -2.523 -1.976 -1.191", "H 1.906 -1.225 2.145", "H 3.004 4.335 -1.815", "H 2.735 2.804 -1.855", "H -0.803 0.340 0.644", "H 2.164 2.725 1.544", "H 2.273 3.344 0.110", "H 0.452 -1.138 1.617", "H -0.761 -0.664 -1.721", "H 0.817 2.028 0.133"], "saddle 1": ["B -1.974 -1.669 0.916", "N -0.773 -1.962 0.281", "B 0.613 -1.677 0.735", "O 1.576 -2.595 0.282", "O 0.784 -1.209 2.063", "O 0.942 2.026 -1.524", "P 0.788 1.265 -0.161", "O 1.075 -0.202 -0.309", "O 1.779 2.014 0.773", "O -0.639 1.551 0.419", "O 2.856 0.467 2.484", "O -0.781 1.240 -3.358", "O -2.546 0.983 -1.221", "H -3.030 -1.939 0.387", "H -1.970 -1.138 2.006", "H -0.826 -2.399 -0.639", "H 2.452 -2.415 0.653", "H -0.016 -0.788 2.412", "H 0.316 1.732 -2.257", "H -2.889 0.079 -1.138", "H 2.249 1.435 1.490", "H 2.840 0.819 3.389", "H 2.146 -0.227 2.452", "H -0.515 0.438 -3.838", "H -2.044 0.996 -2.068", "H -0.992 1.894 -4.045", "H -1.421 1.281 -0.183"], "intermediate 1": ["B -2.176 -1.275 0.901", "N -1.133 -0.429 1.280", "B 0.363 -0.509 0.978", "O 0.782 -1.823 0.436", "O 1.079 -0.153 2.193", "O 0.705 1.876 -2.227", "P 0.235 1.690 -0.829", "O 0.788 0.420 -0.154", "O 0.626 2.942 0.034", "O -1.354 1.572 -0.800", "O 0.150 -2.274 -1.888", "O 0.577 2.488 2.577", "O 1.020 -0.498 -3.481", "H -3.286 -1.102 1.352", "H -1.983 -2.170 0.110", "H -1.357 0.260 2.000", "H 0.428 -2.072 -0.843", "H 2.037 -0.212 2.062", "H 1.965 -0.623 -3.659", "H 0.941 0.401 -3.065", "H -0.822 -2.249 -1.939", "H 0.538 -2.559 1.018", "H 0.754 1.510 2.557", "H -0.303 2.584 2.974", "H 0.515 -1.533 -2.520", "H 0.564 2.811 1.047", "H -1.654 0.928 -0.116"], "saddle 2": ["B -2.169 -1.316 0.934", "N -1.140 -0.411 1.202", "B 0.365 -0.498 0.972", "O 0.700 -1.846 0.422", "O 1.133 -0.202 2.169", "O 0.923 1.918 -2.162", "P 0.280 1.693 -0.842", "O 0.861 0.502 -0.054", "O 0.393 2.974 0.059", "O -1.271 1.398 -1.068", "O 0.018 -2.201 -1.875", "O 0.681 2.452 2.565", "O 1.016 -0.459 -3.494", "H -3.288 -1.085 1.336", "H -1.959 -2.316 0.290", "H -1.390 0.375 1.804", "H 1.655 -2.011 0.480", "H 0.855 -0.758 2.912", "H 1.941 -0.665 -3.703", "H 1.033 0.436 -3.065", "H -0.949 -2.103 -1.912", "H 0.350 -2.024 -0.779", "H 0.855 1.474 2.540", "H -0.137 2.556 3.074", "H 0.418 -1.494 -2.501", "H 0.463 2.800 1.066", "H -1.637 0.811 -0.370"], "intermediate 2": ["B -2.047 -3.222 -0.576", "N -0.975 -2.386 -0.297", "B -0.939 -0.885 -0.244", "O -0.582 -0.440 1.193", "O -2.170 -0.218 -0.583", "O 1.341 0.906 -2.961", "P 0.384 0.967 -1.836", "O 0.199 -0.398 -1.111", "O -1.061 1.440 -2.266", "O 0.791 2.050 -0.744", "O -0.880 2.126 1.499", "O 3.011 1.491 0.571", "O 1.921 -0.806 1.702", "H -3.139 -2.749 -0.822", "H -1.908 -4.424 -0.582", "H -0.078 -2.831 -0.104", "H 0.396 -0.605 1.434", "H -2.854 -0.846 -0.860", "H 2.381 -0.006 1.355", "H -0.375 2.345 0.687", "H -1.784 2.436 1.333", "H -0.759 0.547 1.355", "H 3.792 1.359 0.009", "H 3.267 2.180 1.206", "H 2.143 -0.846 2.645", "H -1.742 0.942 -1.723", "H 1.667 1.874 -0.281"], "saddle 3": ["B -2.295 -1.042 1.366", "N -1.297 -0.672 0.380", "B 0.264 -0.611 0.674", "O 0.809 -1.933 0.137", "O 0.602 -0.459 2.050", "O 0.693 2.263 -1.867", "P 0.264 1.876 -0.489", "O 0.869 0.457 -0.116", "O 0.898 2.916 0.526", "O -1.242 1.760 -0.231", "O 0.684 -2.153 -2.316", "O 0.440 2.103 2.986", "O 0.946 0.173 -3.571", "H -3.296 -1.602 1.007", "H -2.115 -0.738 2.515", "H -1.480 -1.096 -0.536", "H 1.726 -2.094 0.420", "H 0.251 -1.154 2.626", "H 0.878 0.955 -2.962", "H 1.821 0.242 -3.981", "H -0.181 -2.507 -2.578", "H 0.760 -2.033 -0.941", "H 0.442 1.141 2.755", "H -0.464 2.294 3.279", "H 0.774 -1.265 -2.776", "H 0.707 2.694 1.492", "H -1.459 0.485 0.149"], "intermediate 3": ["B -1.409 0.806 -2.388", "N -0.423 -0.271 -2.300", "B -0.318 -0.847 -0.701", "O -1.641 -1.050 -0.178", "O 0.457 -2.036 -0.730", "O 1.316 -0.691 2.078", "P 1.498 0.411 0.961", "O 0.270 0.308 0.007", "O 2.818 0.279 0.296", "O 1.348 1.820 1.641", "O 2.401 0.364 -2.468", "O -0.907 1.930 2.943", "O -1.297 -0.780 2.519", "H -1.087 1.904 -2.031", "H -2.514 0.551 -2.783", "H -0.650 -1.086 -2.876", "H -2.051 -1.862 -0.512", "H 1.344 -1.913 -1.099", "H 0.359 -0.809 2.366", "H 0.474 1.939 2.149", "H 2.633 0.306 -1.513", "H 0.560 0.017 -2.488", "H 2.917 -0.336 -2.896", "H -1.197 0.991 2.855", "H -1.585 2.452 2.487", "H -1.743 -1.435 3.076", "H -1.571 -0.960 1.583"], "saddle 4": ["B -0.133 2.767 -1.615", "N 0.856 1.934 -0.994", "B 0.247 0.095 -1.056", "O 0.380 -0.307 -2.388", "O -1.114 0.177 -0.657", "O 3.027 -0.700 1.519", "P 1.458 -0.372 1.399", "O 1.207 -0.496 -0.170", "O 0.756 -1.484 2.122", "O 1.185 1.040 1.840", "O -0.619 -3.339 0.911", "O -2.209 -2.096 -0.495", "O -1.469 1.543 1.643", "H -0.087 2.939 -2.804", "H -1.009 3.236 -0.937", "H 1.000 2.033 0.019", "H 1.278 -0.602 -2.596", "H -1.786 -1.149 -0.594", "H 3.604 -0.004 1.159", "H 1.750 1.836 -1.477", "H -1.069 -3.851 1.601", "H -0.072 -2.638 1.392", "H -1.294 0.665 0.191", "H -1.526 -2.680 0.122", "H -0.500 1.476 1.837", "H -2.241 -2.496 -1.382", "H -1.618 2.472 1.410"], "the products' complex": ["B 2.463 -1.485 1.546", "N 2.536 -0.529 0.543", "B -0.421 -1.262 -0.926", "O 0.386 -1.780 -1.870", "O -0.835 -1.970 0.170", "O 0.169 1.570 0.603", "P -0.518 1.529 -0.812", "O -0.955 0.031 -1.024", "O 0.380 2.056 -1.863", "O -1.867 2.311 -0.750", "O 1.128 0.087 -3.633", "O -3.336 1.484 1.204", "O -1.206 -0.022 2.177", "H 3.165 -2.469 1.488", "H 1.699 -1.320 2.469", "H 1.959 0.309 0.531", "H 0.666 -1.127 -2.573", "H -0.466 -2.865 0.223", "H -0.300 1.017 1.308", "H -2.493 2.030 0.012", "H 2.088 0.098 -3.766", "H 3.150 -0.611 -0.263", "H 0.935 0.873 -3.068", "H -3.588 2.190 1.821", "H -2.687 0.928 1.694", "H -1.112 -0.859 1.672", "H -0.942 -0.216 3.089"]}, "run_times": ["search by a learned potential (OrbMol-v2) plus a model of solvation (27 atoms): 952 s on 32 vCPUs (AMD EPYC).", "convergence of saddles, with the descents to their ends, by B3LYP-D4 in C-PCM water, in PySCF, 9 runs (27 atoms): 259 to 1,523 s each on 8 vCPUs (AMD EPYC, Intel Xeon).", "relaxation of the lowest candidates by B3LYP-D4 in C-PCM water, in PySCF, 5 runs (27 atoms): 346 to 909 s each on 8 vCPUs (AMD EPYC).", "vibrations by B3LYP-D4 in C-PCM water, in PySCF, 10 runs (17 to 27 atoms): 212 to 985 s each on 16 vCPUs (AMD EPYC).", "search by a learned potential (OrbMol-v2) plus a model of solvation, 3 runs (6 to 10 atoms): 15 to 325 s each on 4 vCPUs (AMD EPYC, Intel Xeon).", "relaxation of the lowest candidates by B3LYP-D4 in C-PCM water, in PySCF, 5 runs (6 to 17 atoms): 31 to 276 s each on 4 vCPUs (AMD EPYC).", "vibrations by B3LYP-D4 in C-PCM water, in PySCF, 4 runs (6 to 12 atoms): 16 to 234 s each on 4 vCPUs (AMD EPYC).", "search by a learned potential (OrbMol-v2) plus a model of solvation, 2 runs (12 to 17 atoms): 113 to 428 s each on 16 vCPUs (AMD EPYC, Intel Xeon).", "def2-TZVPD single points in PySCF, in four functionals in SMD water, and in ωB97M-V also in C-PCM and a vacuum, 14 runs (6 to 27 atoms): 36 to 1,354 s each on 4 vCPUs (AMD EPYC, Intel Xeon)."]}